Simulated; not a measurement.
{"formula": "Ba5TeS4", "space_group": "C2/m", "property": "refractive index and optical absorption", "method": {"name": "r²SCAN+rVV10 by independent particles, moved to HSE06's gap, without excitons, local fields, phonons or spin–orbit coupling", "program": "dft", "known_error": "In our tests on 54 crystals with direct gaps over 1.2 eV, it missed the refractive index measured below the gap by 3% on average, while Abbe numbers were about a quarter too high, and absorption near the edge was often only half the measured."}, "notes": ["If p, d or f levels of Te form a band edge, spin–orbit coupling mixes them, which can brighten a weak or forbidden transition, though not one that parity forbids, and can shrink the spread between polarisations.", "The onsets share the error of HSE06's gap. In our tests on 150 semiconductors to which it gave 1 to 4 eV, HSE06 missed the measured gap by 0.3 eV on average, and was up to about 1 eV too narrow in ionic ones.", "Coordinates of k are in the reciprocal axes of the conventional cell.", "The remaining notes are on the crystal's structure and ground state.", "The gap in r²SCAN+rVV10 is typically 20 to 30% too narrow, by our tests.", "With spin–orbit coupling a gap in r²SCAN+rVV10 is usually too narrow, so it needn't be nearer the real one than the gap without."], "caution": "Some of these results are doubtful; see the notes after them.", "values": {"refractive_index_at_long_wavelengths": 2.17, "electronic_permittivity": 4.71, "refractive_index_at_589_nm": 2.3, "birefringence_at_long_wavelengths": 0.005, "birefringence_at_589_nm": 0.01, "abbe_number": null, "onset_of_direct_absorption_at_1_per_μm_eV": 2.75, "onset_above_band_gap_eV": 0.26, "onset_of_direct_absorption_at_10_per_μm_eV": 3.26, "direct_absorption_at_589_nm_per_μm": 0, "efficiency_of_an_ideal_solar_cell_0.5_μm_thick_by_direct_absorption_percent": 7.1}, "structure": {"cell": {"a": 15.266, "b": 4.602, "c": 11.308, "beta": 119.46}, "sites": [["Ba", "2a", 0, 0, 0], ["Ba", "4i", 0.2048, 0, 0.8124], ["Ba", "4i", 0.3913, 0, 0.6101], ["Te", "2c", 0, 0, 0.5], ["S", "4i", 0.2019, 0, 0.2937], ["S", "4i", 0.4029, 0, 0.0996]], "relaxed_in": "r²SCAN+rVV10", "starting_structure": "a calculated one from the Alexandria database"}, "ground_state": {"method": "r²SCAN+rVV10", "program": "dft", "energy_above_hull_meV_per_atom": 28, "magnetic_order": "none"}, "notes_on_the_results": {"notes": ["Every transition is moved up by 0.50 eV, which makes the least direct gap 2.65 eV, as in HSE06. The band gap in HSE06 is 2.50 eV, and without phonons nothing is absorbed between the two.", "The transition across r²SCAN+rVV10's least direct gap, at the zone-boundary point k = (1, 0, 0), is weak: its Kane energy 2|p|²/m is 0.70 eV, as a mean over polarisations. The first transition at that point whose mean Kane energy is 1 eV or more lies 0.35 eV higher.", "Some polarisation reaches 1 per μm at 2.66 eV, and at 2.97 eV all of them do, a spread of 0.30 eV. The first polarisation lies along b and the last at 40° from c, 90° apart.", "Up to 10 eV, the mean ε₂, smoothed, has a peak of 7.3 at 6.8 eV.", "The mean index rises by 0.1362 from 656 to 486 nm, for an Abbe number of 9.6, which doesn't count, since the crystal absorbs at or near those wavelengths.", "Sunlight (AM1.5G) offers 6.3 mA/cm² above the band gap of 2.50 eV, of which a film 500 nm thick on a mirror, with no reflection at its front, absorbs 3.6 by direct transitions. With only the radiative loss of a perfect absorber with that gap, a film's efficiency would be 7.1%.", "Spin–orbit coupling, which is left out, narrows the least direct gap by 0.11 eV, and may move the onsets by as much."]}, "run_times": {"this_property": ["HSE06 single point with band energies (10 atoms, 30 k-points, bands at 4 k-points): 21 s on 16 vCPUs (AMD EPYC).", "r²SCAN+rVV10 single point with independent-particle optics, 2 runs (10 atoms, 54 k-points): 36 s (1 k-point for the optics, 46 empty bands) and 14 min (85 empty bands) on 4 vCPUs (AMD EPYC).", "Together these used 63 vCPU-minutes."]}}